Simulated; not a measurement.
{"formula": "CuAlTe2", "space_group": "I-42d", "property": "point defect", "of": {"defect": "Al on Te's site"}, "method": {"name": "HSE06 supercell at one k-point, with the atoms held where r²SCAN+rVV10 left them after a search in PBEsol, and corrected for its size", "program": "VASP 6.6.1, with our DFT code for the band gap and the permittivities, and pydefect 0.10.1 for the correction", "known_error": "This sort of defect wasn't checked systematically, but donors' levels deeper than 0.1 eV were 0.3 eV from measured ones on average, and anion vacancies' 0.5 eV."}, "notes": ["Charges from +3 to −3 were calculated, in a supercell of 48 atoms whose images lie 11.2 Å apart. There, at one mean-value k-point, away from Γ, VASP relaxed 22 defect structures with PBEsol, and then, with r²SCAN+rVV10, the best at each charge that the defect held. A relaxation stops, often at its first step in the second functional, once it is predicted to gain under 4 meV more in the first or 8 meV in the second, and that gain is counted. One that runs out of steps may have up to 50 meV left. The size correction (after Kumagai and Oba) uses a static permittivity of 9.9 to 10.3 by axis.", "Only the nearest neighbours are listed, so longer bonds may be left out.", "The remaining notes are on the crystal's structure and ground state.", "r²SCAN+rVV10 puts Cu's and Ag's filled d levels too high, so such a compound's gap is typically 0.6 to 1.1 eV too narrow, and can close.", "With spin–orbit coupling a gap in r²SCAN+rVV10 is usually too narrow, so it needn't be nearer the real one than the gap without."], "caution": "Some of these results are doubtful; see the notes after them.", "structure": {"cell": {"a": 6.014, "c": 11.955}, "sites": [["Cu", "4a", 0, 0, 0], ["Al", "4b", 0, 0, 0.5], ["Te", "8d", 0.2408, 0.25, 0.125]], "relaxed_in": "r²SCAN+rVV10", "starting_structure": "a calculated one from the Materials Project"}, "values": {"host_band_gap_eV": 2.26, "stable_charges": [1, 0, -1, -2], "transition_levels": [{"charges": "+1/0", "above_valence_band_eV": 0.47, "below_conduction_band_eV": 1.79}, {"charges": "0/-1", "above_valence_band_eV": 1.13, "below_conduction_band_eV": 1.13}, {"charges": "-1/-2", "above_valence_band_eV": 1.74, "below_conduction_band_eV": 0.53}]}, "ground_state": {"method": "r²SCAN+rVV10", "program": "our DFT code", "energy_above_hull_meV_per_atom": 0, "magnetic_order": "none"}, "notes_on_the_results": {"notes": ["VASP then ran HSE06 on five of the defect's structures and on the perfect cell, with the atoms held. Those are the states that were stable in r²SCAN or might become so, and the hybrid hasn't tested any other charge. The valence-band top is the perfect cell's highest level, moved by r²SCAN's step from its k-point to the true top, and the gap of 2.3 eV is HSE06's by our DFT code. These values leave out spin–orbit coupling, which narrows the ground state's gap by 0.16 eV.", "As the Fermi level rises through the gap, the defect's charge goes from +1 to 0, then −1, then −2. (+1/0) lies 0.47 eV above the valence-band top and 1.79 eV below the conduction-band bottom. (0/−1) lies 1.13 eV above the valence-band top and 1.13 eV below the conduction-band bottom. (−1/−2) lies 1.74 eV above the valence-band top and 0.53 eV below the conduction-band bottom.", "Counting from the valence-band top, the study from r²SCAN+rVV10's energies, in the same gap, has (+1/0) at 0.61 eV; (0/−1) at 1.22 eV; (−1/−2) at 1.69 eV. Not all of that study's levels are settled.", "At a charge of −2, with one unpaired electron and 59% of the atoms' spin on two Cu and one Al, it has 2 Cu at 2.38 to 2.44 Å and 2 Al at 2.50 Å, where Te had 2 Cu at 2.57 Å and 2 Al at 2.63 Å, and lies 0.3 Å off the site. At a charge of −1, it has 2 Cu at 2.38 to 2.61 Å and 2 Al at 2.54 Å, where Te had 2 Cu at 2.57 Å and 2 Al at 2.63 Å, and lies 0.3 Å off the site. At a charge of 0, with one unpaired electron and 43% of the atoms' spin on one Al and one Cu, it has 2 Cu at 2.47 to 2.66 Å and 2 Al at 2.57 Å, where Te had 2 Cu at 2.57 Å and 2 Al at 2.63 Å. At a charge of +1, it has 2 Cu at 2.62 Å and 2 Al at 2.63 Å, where Te had 2 Cu at 2.57 Å and 2 Al at 2.63 Å."]}, "run_times": {"this_property": ["Our DFT code, r²SCAN single point, 2 runs (8 atoms): 8 s (75 k-points) and 12 s (200 k-points) on 4 vCPUs (AMD EPYC).", "Our DFT code, r²SCAN single point with band energies, 3 runs (8 atoms): from 6 s (5×5×5 k-mesh, bands at 4 k-points) to 10 s (75 k-points, bands at 49 k-points) on 4 vCPUs (AMD EPYC), summing to 23 s.", "Our DFT code, HSE06 single point with band energies (8 atoms, 75 k-points, bands at 4 k-points): 73 s on 16 vCPUs (AMD EPYC).", "Our DFT code, r²SCAN DFPT Γ-point phonons, permittivity and Born charges with their ground state (8 atoms, 75 k-points, 7×7×7 k-mesh for the density and further k-points of its own for the field's response): 46 s on 16 vCPUs (AMD EPYC).", "pydefect, finite-size charge corrections, 32 runs: 2 to 4 s each on 4 vCPUs, summing to 80 s.", "Its runs, timed or not, include those on the perfect crystal, and the semilocal search for the defect's structures."]}}